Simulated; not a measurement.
{"formula": "K3Er2BiTe6", "space_group": "C2/m", "property": "band gap", "method": {"name": "HSE06, without phonons or spin–orbit coupling, but for the values that name the coupling", "program": "Our DFT code (and our DFT code for the ground state's spin–orbit coupling)", "known_error": "In our tests on 56 compounds of Tl, Pb or Bi, HSE06 without spin–orbit coupling missed the measured gap by 0.5 eV on average, and was usually too wide."}, "notes": ["HSE06's band edges were sought on its k-mesh, at points where the ground state's bands lie at or near their edges, and where its own levels pointed to a narrower gap. So a place that symmetry doesn't fix is usually taken from those bands, and is only rough.", "Real 4f levels can lie within the gap, and absorb light below it.", "In our tests on 16 gaps under 4 eV, HSE06 with the coupling was 0.2 eV narrower than measured on average, and it can be 1 eV narrower in an ionic crystal.", "Coordinates of k are in the reciprocal axes of the conventional cell.", "The remaining notes are on the crystal's structure and ground state.", "Er is calculated as trivalent, with its 4f electrons held in the core, so their moment and levels are left out. Its PAW file is pslibrary's, regenerated with an added f projector that was set by agreement with VASP."], "values": {"band_gap_eV": 2.72, "gap_type": "indirect", "valence_top_at": "near k = (0.13, 0.11, −0.04)", "conduction_bottom_at": "zone-boundary point k = (0, 1, 0)", "least_direct_gap_eV": 2.98, "least_direct_gap_at": "near k = (0.04, 0.33, 0)", "band_gap_with_spin_orbit_eV": 1.93, "least_direct_gap_with_spin_orbit_eV": 1.94}, "structure": {"cell": {"a": 7.742, "b": 13.409, "c": 8.495, "beta": 107.68}, "sites": [["K", "2a", 0, 0, 0], ["K", "4g", 0, 0.3363, 0], ["Er", "4h", 0, 0.1671, 0.5], ["Bi", "2d", 0, 0.5, 0.5], ["Te", "4i", 0.2297, 0, 0.7099], ["Te", "8j", 0.2405, 0.33, 0.7112]], "relaxed_in": "r²SCAN+rVV10", "starting_structure": "a calculated one from the Alexandria database"}, "ground_state": {"method": "r²SCAN+rVV10", "program": "Our DFT code, and our DFT code for spin–orbit coupling", "energy_above_hull_meV_per_atom": 3, "band_gap_eV": 2.35, "band_gap_with_spin_orbit_eV": 1.55, "magnetic_order_without_4f_moments": "none"}, "notes_on_the_results": {"notes": ["The gap with spin–orbit coupling is HSE06's, less the 0.79 eV that the coupling takes from the gap in r²SCAN+rVV10 on this structure. That is only an estimate. The least direct gap with it is estimated in the same way. HSE06 itself wasn't run with the coupling, which the build that ran it can't add with 4f electrons in the core.", "The remaining notes are on the crystal's structure and ground state.", "The earlier builds can't add it with PAW files that hold 4f electrons in the core. The two runs' gaps are 1.54 eV with the coupling and 2.33 eV without it, and the gap that is given adds that change to the ground state's own."]}, "run_times": {"this_property": ["Our DFT code, HSE06 single point with band energies (12 atoms, 3×3×3 k-mesh, bands at 9 k-points): 5.8 min on 16 vCPUs (Intel Xeon)."]}}